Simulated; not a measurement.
{"step": "MoO(CH3)Cl2* → MoO(CH3)Cl* + Cl*", "face": "Mo(110)", "about": "Part of a network of reactions for the thermal atomic layer deposition of Mo on itself. The slab was cut from the crystal at rev-vdW-DF2's lattice (a = 3.149 Å), and is 6.7 Å thick, with its lowest 50% of atoms held. In rev-vdW-DF2's tests of this slab with Cl, CO and an adatom, a finer k-mesh than the energies' moved an energy of adsorption by up to 0.03 eV (1.5%), a wider cell (where the site was the same) by 0.02 eV (0.8%), and more held layers by 0.02 eV (0.9%), where the percentages are of those energies' mean size. ", "method": "Plane-wave PAW DFT in our DFT code. rev-vdW-DF2 made the structures and vibrations, from starts that learned potentials proposed, and r²SCAN+rVV10, optB88-vdW and RPBE are single points on those structures. optB88-vdW is close kin to rev-vdW-DF2, so their agreement shows little, and RPBE has no dispersion, so it binds large fragments too weakly. A star marks what is adsorbed. Each fragment is alone in its cell on a clean face, where a film that grows is crowded and rough. Energies are electronic, with no zero-point energy unless they say so. The slab is Mo64, with its lowest 32 atoms held, in a cell of 1.12 nm² by 22.5 Å, with a dipole correction. Its k-mesh is 2×2 shifted for structures and 3×3 for energies, which are extrapolated from a Gaussian smearing of 0.2 eV. Each energy had a search for lower electronic states. rev-vdW-DF2's also tested for a magnet, and the other methods have spin only where it found one. Wavenumbers are with the slab held still, so by the reduced mass the stretch of a bond to one of its atoms is too low, by up to about half where that atom is much the lighter. Reactants and products are each at their lowest found, and apart, from runs that aren't among those timed here. Atoms count as bonded within 1.22 times the sum of their covalent radii plus 0.1 Å, and hollows of different stacking aren't told apart.", "search": "The learned potential PET-MAD began 18 scans and 40 guesses with the bonds half made, and refined the lowest, which it also tried at 24 other places. Another learned potential climbed from 32 copies of the lowest tops. DFT tried 3 of the lowest paths, and a lower one may exist. Moves between sites and conformers are taken to be faster than the step. One calculator jumped between all these structures, which is the likely cause of any warning on its trajectory's energy.", "known_errors": ["Against 15 barriers of small molecules on Ru, Rh, Ir and NiAl, derived from measurements (three are those of functionals that match molecular beams, one of them RPBE), the mean absolute error was 0.41 eV (46% of the mean size) in rev-vdW-DF2, 0.50 (55%) in r²SCAN+rVV10, 0.35 (39%) in optB88-vdW and 0.16 (18%) in RPBE. On average rev-vdW-DF2 put the 7 from the gas 0.56 eV (77%) too low, the 5 splittings on the surface 0.29 eV (31%) too low and the 3 recombinations 0.28 eV (22%) too high. In rev-vdW-DF2, 29 differences between them of over 0.2 eV (0.87 on average) were 58% off, and 86% had the right sign. So rev-vdW-DF2 missed our pass mark (0.2 eV and 25%, with differences under 50% off and 85% right in sign). RPBE met it. Trends between faces are barely tested. No measured case had a halogen, a precursor or a large ligand, or was on Mo or a silicide.", "In all 26 whole reactions that were checked against tabulated enthalpies (of metal halides, carbonyls and RuO₄), all four methods put the way from the gaseous precursor to the film too far uphill, by a mean 1.6 to 1.9 eV a molecule (47% to 57% of the mean size). Their spread doesn't show this error, and how it's shared among the steps is unknown.", "A random 162 steps were searched again on PET-MAD alone, about three times as hard and from another seed. In rev-vdW-DF2 its top was over 0.1 eV lower (about 14% of a typical barrier) in 24, and that much higher in 11. Only 10 of the lower ones were converged saddles that lead to the products, and those were at most 0.5 eV lower.", "As a test of the program alone, VASP made r²SCAN+rVV10 single points on the same structures for 1099 steps of smaller fragments without spin. Its barriers differed from our DFT code's by a mean 0.004 eV (0.6% of their mean size), and by at most 0.03."], "outcome": "The top is a saddle that was converged on DFT's forces, with a negative curvature along its mode. DFT relaxations from its two sides gave the structures before and after it. Those could stop at 0.05 eV/Å, so either may be a shelf and no true minimum.", "top_above_the_reactants_eV": {"r²SCAN+rVV10": 0.2, "optB88-vdW": 0.12, "RPBE": 0.17}, "reaction_energy_eV": {"rev-vdW-DF2": -0.41, "r²SCAN+rVV10": -0.54, "optB88-vdW": -0.39, "RPBE": -0.27, "range": "0.27 eV, 67% of their mean size (0.15 eV without RPBE)", "signs": "agree"}, "rates": {"about": "By transition-state theory, at kT/h over the highest in free energy of the top and the two sides, with no tunnelling, diffusion or count of equivalent paths. Where two fragments meet, a constant is per site, and is to be multiplied by both coverages. The adsorbate's atoms vibrate harmonically on a rigid slab, with imaginary modes and those under 50 cm⁻¹ raised to that, which understates the entropy of what is loosely bound.", "°C": [200, 300, 400], "forward": {"rev-vdW-DF2_zero_point_change_to_the_top_eV": -0.02, "rev-vdW-DF2_prefactor_over_the_top_at_300_°C_per_s": "2.4e+12", "log10_rate_constant_per_s": {"rev-vdW-DF2": [10.8, 11.1, 11.3], "r²SCAN+rVV10": [10.4, 10.8, 11.0], "optB88-vdW": [11.3, 11.5, 11.6], "RPBE": [10.7, 11.0, 11.2], "range": [0.9, 0.7, 0.6], "range_without_RPBE": [0.9, 0.7, 0.6]}}, "backward": {"rev-vdW-DF2_zero_point_change_to_the_top_eV": 0.0, "rev-vdW-DF2_prefactor_over_the_top_at_300_°C_per_s": "1.8e+12", "log10_rate_constant_per_s": {"rev-vdW-DF2": [6.1, 7.2, 7.9], "r²SCAN+rVV10": [4.4, 5.7, 6.7], "optB88-vdW": [6.8, 7.8, 8.4], "RPBE": [7.5, 8.3, 8.9], "range": [3.1, 2.6, 2.2], "range_without_RPBE": [2.4, 2.1, 1.7]}}}, "in_rev-vdW-DF2": {"apart": {"MoO(CH3)Cl2*": "Mo to 4 Mo; C to 1 Mo; H to 1 Mo; Cl to 1 Mo; Cl to 3 Mo; O to 1 Mo", "MoO(CH3)Cl*": "Mo to 4 Mo; C to 1 Mo; H to 1 Mo; Cl to 3 Mo; O to 3 Mo", "Cl*": "Cl to 3 Mo"}, "along_the_path": {"before": {"eV_against_the_top_on_the_structures_mesh": -0.11, "parting_Mo1–Cl6_Å": 2.77, "bonded": "Mo to 3 Mo; C to 1 Mo; H to 1 Mo; Cl to 3 Mo; Cl to 2 Mo; O to 1 Mo"}, "top": {"eV_against_the_top_on_the_structures_mesh": 0.0, "parting_Mo1–Cl6_Å": 3.4, "bonded": "Mo to 3 Mo; C to 1 Mo; H to 1 Mo; Cl to 2 Mo (×2); O to 1 Mo"}, "after": {"eV_against_the_top_on_the_structures_mesh": -0.22, "parting_Mo1–Cl6_Å": 4.28, "bonded": "Mo to 3 Mo; C to 1 Mo; H to 1 Mo; Cl to 3 Mo; Cl to 2 Mo; O to 1 Mo"}}, "at_the_top": {"bonds_to_the_slab_Å": {"Mo1–Mo(s)": [2.43, 2.63, 2.9], "C2–Mo(s)": [2.44], "H4–Mo(s)": [2.05], "Cl6–Mo(s)": [2.49, 2.53], "Cl7–Mo(s)": [2.59, 2.65], "O8–Mo(s)": [1.95]}, "own_bonds_Å": {"Mo1–C2": 2.14, "C2–H3": 1.1, "C2–H4": 1.16, "C2–H5": 1.1, "Mo1–Cl7": 2.61, "Mo1–O8": 1.87}, "bader_charge_e": -1.65, "bader_charges_e": {"Mo1": 0.99, "C2": -0.43, "H3": 0.04, "H4": -0.07, "H5": 0.03, "Cl6": -0.6, "Cl7": -0.63, "O8": -0.98}, "work_function_eV": {"clean": 4.84, "with_it": 4.54}, "d_band_centre_of_the_bonded_atoms_when_clean_eV": -0.21, "largest_move_of_a_slab_atom_Å": 0.32, "wavenumbers_cm-1": "63i 85 87 118 150 155 168 184 216 227 243 276 282 431 478 610 628 707 1207 1252 1383 2265 2917 2987", "structure_Å": "Mo1 0.00 0.00 2.04; C2 2.04 0.39 2.57; H3 2.11 1.33 3.13; H4 2.93 0.47 1.83; H5 2.32 -0.47 3.21; Cl6 -3.24 -1.05 2.10; Cl7 -0.48 2.55 2.31; O8 -0.14 -1.86 2.21; Mo(s) -1.05 0.28 -0.13; Mo(s) -0.04 -2.34 0.32; Mo(s) 1.80 0.27 0.14; Mo(s) -3.79 0.27 0.06; Mo(s) -2.75 -2.39 0.02; Mo(s) -1.91 2.86 0.10; Mo(s) 0.85 2.81 0.09"}}, "run_times": ["a search for a fragment's poses with the learned potential PET-MAD (72 atoms): 423 s on 16 vCPUs (AMD EPYC).", "a search for a step's saddles with the learned potential PET-MAD (72 atoms): 563 s on 16 vCPUs (AMD EPYC).", "rev-vdW-DF2 search for a saddle and its ends in our DFT code, with the learned potential PET-MAD choosing the steps (72 atoms): 1,030 s on 16 vCPUs (AMD EPYC).", "rev-vdW-DF2 relaxation of a slab in our DFT code (64 atoms): 29 s on 16 vCPUs (AMD EPYC).", "rev-vdW-DF2 single point on a slab in our DFT code, with a search for lower electronic states, 3 runs (64 to 72 atoms): 19 to 1,441 s each on 16 vCPUs (AMD EPYC, Intel Xeon).", "r²SCAN+rVV10 single point on a slab in our DFT code, with a search for lower electronic states, 2 runs (64 to 72 atoms): 123 to 284 s each on 16 vCPUs (AMD EPYC, Intel Xeon).", "optB88-vdW single point on a slab in our DFT code, with a search for lower electronic states, 2 runs (64 to 72 atoms): 37 to 60 s each on 16 vCPUs (AMD EPYC).", "RPBE single point on a slab in our DFT code, with a search for lower electronic states, 2 runs (64 to 72 atoms): 32 to 59 s each on 16 vCPUs (AMD EPYC, Intel Xeon).", "searches for saddles and their ends with a learned potential, and not DFT (72 atoms): 11 s on one shared H100.", "rev-vdW-DF2 force constants of an adsorbate by finite differences in our DFT code, 2 runs (72 atoms): 306 to 461 s each on 16 vCPUs (AMD EPYC)."]}